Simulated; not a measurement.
{"formula": "WIrPt", "space_group": "Imm2", "property": "orbital make-up of the electronic states", "method": {"name": "r²SCAN, with Löwdin's projections of the states", "program": "our DFT code", "known_error": "In our tests on 61 crystals, our DFT code and VASP agreed within 0.05 eV on a centre and 1 point on a share nine times in ten, but another choice of orbitals often changes a share by 10 to 60% of itself, and typically moves a centre by 0.1 eV, or by 0.3 for an early metal's d and 0.7 for a metal's p."}, "notes": ["Our DFT code projects the states on free atoms' orbitals, made orthogonal by Löwdin's method, and our own script averages over energy, so counts and shares are approximate.", "A shell's centre is the mean energy of the middle 80% of its filled states, over all its element's atoms, and its marks are the means around their 10% and 90% points. Its count includes its share of the bonds, so a formally empty shell has one too.", "Energies are from the Fermi level, and states are counted down to −12 eV, or −17 for W 5d. A shell may have gaps between its marks, so its centre is a mean and needn't be a level. Weight in a distant band can pull a mark far out, and the centre too.", "Densities of states are of both spins, and are converged to about 5%, except beside narrow peaks and in dips. Those at the Fermi level are averaged over about 0.1 eV, so beside a steep edge they take in its tail.", "The rest of the states lies in shells that aren't named, such as most elements' outer s, or in no orbital, as between the atoms. Most metals' empty p shells aren't projected on, so their neighbours' counts and shares take in part of that weight.", "These states are calculated without spin–orbit coupling, which would split Ir 5d, Pt 5d and W 5d."], "values": {"filled_shells": {"W 5d": {"electrons_per_atom": 4.9, "centre_eV": -3.36, "lower_mark_eV": -6.6, "upper_mark_eV": -0.7}, "Ir 5d": {"electrons_per_atom": 7.9, "centre_eV": -3.36, "lower_mark_eV": -6.3, "upper_mark_eV": -0.8}, "Pt 5d": {"electrons_per_atom": 8.8, "centre_eV": -4.2, "lower_mark_eV": -6.5, "upper_mark_eV": -1.3}}, "states_at_the_fermi_level_per_eV_per_atom": 0.52, "mean_states_per_eV_per_atom_in_ranges_from_the_fermi_level": {"−1.5 to 0 eV": 0.92, "−0.3 to 0 eV": 0.68, "0 to 0.3 eV": 0.48, "0 to 1.5 eV": 0.49}, "shares_at_the_fermi_level_percent": {"W 5d": 39, "Ir 5d": 30, "Pt 5d": 21, "the rest": 10}, "states_at_the_fermi_level_per_eV_per_atom_of_its_element": {"W 5d": 0.61, "Ir 5d": 0.46, "Pt 5d": 0.33}}, "structure": {"cell": {"a": 2.757, "b": 3.887, "c": 8.366}, "sites": [["W", "2a", 0, 0, 0], ["Ir", "2a", 0, 0, 0.3443], ["Pt", "2a", 0, 0, 0.6704]], "relaxed_in": "r²SCAN", "starting_structure": "a calculated one from the Alexandria database"}, "ground_state": {"method": "r²SCAN", "program": "our DFT code", "energy_above_hull_meV_per_atom": 62, "magnetic_order": "none"}, "notes_on_the_results": {"notes": ["Within 1.5 eV of the Fermi level the density of states, per eV and atom and averaged over about 0.1 eV, is highest (1.28) at −1.15 eV. Within 1.5 eV of the Fermi level it is lowest (0.45) at +1.10 eV."]}, "run_times": {"this_property": ["Our DFT code, r²SCAN single point with density of states (3 atoms, 13×13×13 k-mesh, 25×25×25 k-mesh for the density of states): 50 s on 16 vCPUs (Intel Xeon)."]}}